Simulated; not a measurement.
{"formula": "TbAs", "space_group": "Fm-3m", "property": "Seebeck coefficient against doping and temperature", "of": {"carriers": "holes"}, "method": {"name": "Boltzmann equation at a constant relaxation time, on r²SCAN's bands with spin–orbit coupling", "program": "VASP 6.6.1 and BoltzTraP2 26.3.1", "known_error": "In our tests on six undoped semimetals at 300 K, it had the wrong sign in four, and missed the measured coefficients by 9 to 177 μV/K. In later tests with our DFT code on ScAs and WSi₂, whose bands overlap by over 1 eV, it had the right signs, and missed their small coefficients by up to 7 μV/K. Our only test on a doped crystal whose bands overlap by over 0.1 eV in r²SCAN was Cu₃SbSe₄, which is really a semiconductor, and there it missed measured coefficients by up to 340 μV/K."}, "notes": ["The bands are VASP's, with its own PAW files, since our DFT code can't give spin–orbit coupling with the PAW files that we made to hold 4f in the core. So their gap without the coupling can differ from the ground state's.", "BoltzTraP2 interpolated the bands from 526 k-points that symmetry leaves distinct, and misses further points near the edges by about 1 meV.", "Each mass is that of one parabolic band with as many holes and the same conductivity or Seebeck coefficient. Those are of the holes alone, and count the undoped crystal's own among them.", "While one sign of carrier conducts, the coefficient depends on how the relaxation time changes with energy, and not on its length. The second set of values has scattering in proportion to the density of states, which in doped crystals missed measurements by more, nearly always falling short, and sometimes had the wrong sign. Among undoped semimetals it had the measured sign in CoSi, NbP, NbAs, TaAs and ScAs, but on r²SCAN's bands not in Fe₂VAl.", "Doping only moves the Fermi level in the static crystal's bands, which is crude at 10²¹ per cm³. Phonon drag and polarons are left out, and whether the crystal can be so doped or so heated isn't calculated.", "The remaining notes are on the crystal's structure and ground state.", "Tb is calculated as trivalent, with its 4f electrons held in the core, so their moment and levels are left out. Its PAW file is pslibrary's, regenerated with an added f projector that was set by agreement with VASP."], "caution": "Some of these results are doubtful; see the notes after them.", "structure": {"cell": {"a": 5.835}, "sites": [["Tb", "4a", 0, 0, 0], ["As", "4b", 0.5, 0.5, 0.5]], "relaxed_in": "r²SCAN", "starting_structure": "a measured one from the Crystallography Open Database"}, "values": {"net_doping_per_cm3": [1e+18, 1e+19, 1e+20, 1e+21], "seebeck_coefficient_microvolt_per_K": {"300 K": [-7, -7, -6, 11], "600 K": [-14, -13, -11, 22], "900 K": [-18, -18, -14, 31]}, "seebeck_coefficient_with_scattering_by_density_of_states_microvolt_per_K": {"300 K": [-6, -6, -5, 3], "600 K": [-11, -11, -10, 3], "900 K": [-14, -14, -13, 0]}, "conductivity_over_relaxation_time_1e18_per_ohm_m_s": {"300 K": [78, 77, 75, 82], "600 K": [79, 79, 77, 84], "900 K": [82, 82, 81, 88]}, "undoped_seebeck_coefficient_microvolt_per_K": {"300 K": -7, "600 K": -14, "900 K": -18}, "undoped_seebeck_coefficient_with_scattering_by_density_of_states_microvolt_per_K": {"300 K": -6, "600 K": -11, "900 K": -14}, "undoped_conductivity_over_relaxation_time_1e18_per_ohm_m_s": {"300 K": 78, "600 K": 79, "900 K": 82}, "undoped_carriers_of_each_sign_per_cm3": {"300 K": 3.2e+20, "600 K": 3.3e+20, "900 K": 3.6e+20}, "fermi_level_below_the_valence_band_top_eV": {"300 K": [0.5, 0.5, 0.53, 0.79], "600 K": [0.5, 0.5, 0.53, 0.79], "900 K": [0.5, 0.5, 0.53, 0.78]}, "conductivity_mass_in_electron_masses": {"300 K": [0.28, 0.28, 0.29, 0.36], "600 K": [0.29, 0.29, 0.3, 0.37], "900 K": [0.3, 0.3, 0.31, 0.38]}, "seebeck_mass_in_electron_masses": {"300 K": [0.41, 0.41, 0.44, 0.62], "600 K": [0.42, 0.42, 0.45, 0.63], "900 K": [0.44, 0.45, 0.46, 0.66]}, "highest_power_factor_over_relaxation_time_1e10_W_per_m_K2_s": {"300 K": 1.0, "600 K": 4.0, "900 K": 8.3}, "doping_at_that_power_factor_per_cm3": {"300 K": 1e+21, "600 K": 1e+21, "900 K": 1e+21}, "seebeck_coefficient_at_that_power_factor_microvolt_per_K": {"300 K": 11, "600 K": 22, "900 K": 31}, "overlap_of_these_bands_eV": 0.84}, "ground_state": {"method": "r²SCAN", "program": "our DFT code", "energy_above_hull_meV_per_atom": 0, "magnetic_order_without_4f_moments": "none"}, "notes_on_the_results": {"notes": ["The undoped crystal's own electrons and holes change the coefficient by 10 μV/K or more up to 10²⁰ per cm³ at 300 K, up to 10²¹ at 600 K and up to 10²¹ at 900 K, and the second set's often at heavier doping and lower temperature too. Those values, of which some even have their sign reversed, hang on the overlap, and on giving electrons and holes the same relaxation time. r²SCAN can close a real gap. In our DFT code and without spin–orbit coupling, HSE06 gives these bands no gap.", "The bands have an overlap of 0.84 eV, against an overlap of 0.69 eV without spin–orbit coupling. A narrow gap or an overlap can change much with the method, and these results with it. The 4f electrons of Tb are held in the core. That leaves out their moments, which would scatter the carriers, and their levels, which may lie in the gap and trap them.", "Within 0.3 eV of their top, the valence bands have maxima at Γ (one valley, shared by 2 bands).", "If the real crystal has a gap, even HSE06 may leave it too narrow or closed, since the structure was relaxed without one, which can move the bonds that set it.", "The undoped values hang on the overlap, and the coefficient above all on the assumption that electrons and holes have the same relaxation time.", "The highest power factor is sought among the dopings of 10¹⁷ to 10²¹ per cm³ that give the coefficient the carriers' own sign, and leave the Fermi level within 0.5 eV of the overlap. At 300, 600 and 900 K it is still rising at one of those limits. At 300, 600 and 900 K its coefficient is under 100 μV/K in size, so the carriers' own conduction of heat would leave a poor thermoelectric."]}, "run_times": {"this_property": ["VASP, r²SCAN single point, 2 runs (2 atoms): 14 s (5×5×5 k-mesh, light settings) and 48 s (13×13×13 k-mesh) on 4 vCPUs (AMD EPYC).", "VASP, r²SCAN single point with band energies (2 atoms, 1,024 k-points, bands at 353 k-points): 1.8 min on 4 vCPUs (AMD EPYC).", "VASP, r²SCAN+SOC single point with band energies, 4 runs (2 atoms, 1,024 k-points): from 3.8 min (bands at 35 k-points) to 12 min (bands at 239 k-points) on 4 vCPUs (AMD EPYC), summing to 32 min.", "BoltzTraP2, band interpolation and Boltzmann transport (2 atoms, 6 bands, 526 irreducible k-points): 36 s on 4 vCPUs (AMD EPYC).", "BoltzTraP2, band interpolation and search for valleys (2 atoms, 6 bands, 526 irreducible k-points): 37 s on 4 vCPUs (AMD EPYC).", "Together these used 2.4 vCPU-hours."]}}